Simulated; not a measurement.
{"formula": "CeSn3", "space_group": "Pm-3m", "property": "the elastic constants, and the bulk, shear and Young's moduli", "method": {"name": "small strains, starting from the crystal as relaxed in BEEF-vdW", "program": "VASP 6.6.1", "run_in": "BEEF-vdW", "as_run": ["VASP strained the relaxed crystal, in BEEF-vdW."], "in_general": "The cell is strained slightly along each independent direction, its atoms are relaxed, and the elastic constants are read from the stresses, in the ground state's own method and magnetic order. The moduli are Hill's means for a dense polycrystal at 0 K. They say how a perfect crystal gives at first, and nothing of when it yields or breaks. Our DFT code, VASP or ABINIT gives the forces and stresses, and our own scripts fit the constants to them. Outside our DFT code they also relax the atoms, and they correct VASP's stress for its cutoff."}, "notes": ["VASP strained the relaxed crystal, in BEEF-vdW."], "values": {"bulk_modulus_in_GPa": 53, "shear_modulus_in_GPa": 30, "Young's_modulus_in_GPa": 77}, "structure": {"cell": {"a": 4.776}, "sites": [["Ce", "1a", 0, 0, 0], ["Sn", "3c", 0, 0.5, 0.5]], "relaxed_in": "BEEF-vdW", "starting_structure": "a measured one from the Crystallography Open Database"}, "notes_on_the_results": {"notes": ["Elastic constants in GPa (atoms relaxed under strains of about 2%): C₁₁ = 81.1, C₁₂ = 38.6, C₄₄ = 38.8.", "A polycrystal, by Hill's mean: bulk modulus 52.8 GPa, shear modulus 30.4 GPa, Young's modulus 76.6 GPa, Poisson's ratio 0.26."]}, "run_times": {"this_calculation": ["The learned potential PET-OMat, finite-difference Hessian to precondition DFT's relaxation, 3 runs (8 atoms): 1 s each on 4 vCPUs (AMD EPYC), summing to 3 s.", "VASP, BEEF-vdW relaxation in a fixed cell for the elastic constants, 3 runs (8 atoms, 10×10×10 k-mesh, spin-polarised, 1 step): 17 to 27 min each on 16 vCPUs, summing to 64 min.", "Together these used 17 vCPU-hours."]}}